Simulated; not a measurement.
{"formula": "Sc2CrCo3", "space_group": "P6_3/mmc", "property": "magnetic moments under pressure", "method": {"name": "r²SCAN, from cells of slightly less and more volume with the shape and atoms relaxed, at 0 K", "program": "dft", "known_error": "In our tests of r²SCAN on three strongly magnetic metals, the net moment's fall with pressure was within 12% of the measured one in two of them, but three times too small in YFe₂, and in 29 crystals whose d ln m/d ln V was 1 or more, another meta-GGA found no magnetic order in half, and typically differed by a factor of two in the rest."}, "notes": ["The remaining notes are on the crystal's structure and ground state.", "r²SCAN puts the magnetic metals Cr, Fe and Co too low in energy beside many of their compounds, so one that has been made can seem unstable, most of all where that element is among its competing phases.", "A non-collinear magnetic order, of which none was calculated, may be lower.", "r²SCAN can give a metal moments that are too large, or that the real one lacks, and can choose the wrong order."], "caution": "The crystal's structure or ground state is in some doubt; see the notes after the results.", "structure": {"cell": {"a": 4.899, "c": 8.361}, "sites": [["Sc", "4f", "1/3", "2/3", 0.0707], ["Cr", "2a", 0, 0, 0], ["Co", "6h", 0.8295, 0.659, 0.25]], "relaxed_in": "r²SCAN", "starting_structure": "a calculated one from the Alexandria database"}, "values": {"log_moment_slope_with_log_volume": 1.54, "hydrostatic_bulk_modulus_GPa": 107}, "ground_state": {"method": "r²SCAN", "program": "dft", "energy_above_hull_meV_per_atom": 114, "magnetic_order": "ferrimagnetic"}, "notes_on_the_results": {"notes": ["With 2% less and more volume (steps of 0.02 in ln V), and the shape and atoms relaxed, in the same magnetic order, the pressure changes by +2.21 and −2.06 GPa, which is a bulk modulus of 107 GPa. Each 1% of volume changes a by 0.24% and c by 0.52%.", "The integral of the spin density's size, which is 1.50 μB per atom, changes by −3.19% when squeezed and by +2.95% when stretched, so d ln m/d ln V is 1.54. The net moment changes by −0.080 and +0.068 μB per formula unit.", "The remaining notes are on the crystal's structure and ground state.", "In its magnetic order, a distortion shifts atoms by up to 0.01 Å, which is averaged out in the structure that is given."]}, "run_times": {"this_property": ["r²SCAN relaxation in a fixed cell, 7 runs (12 atoms, 600 k-points, spin-polarised): from 16 s (2 steps) to 40 s (3 steps) on 16 vCPUs, summing to 3.3 min."]}}